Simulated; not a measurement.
{"formula": "PbTm2S4", "space_group": "Pnma", "property": "phonon spectrum", "method": {"name": "harmonic phonons by finite displacements in r²SCAN", "program": "Our DFT code for the forces and phonopy 4.13 for the interpolation, with our own scripts for the force constants and sums", "known_error": "In our tests of r²SCAN on insulators without moments, the highest optical frequency at Γ, without any longitudinal shift, was typically 1.3% from the measured one (91 crystals) and the entropy at 298 K 1.2% (62), with nine in ten within about 6 and 4%, but one soft polar mode was 30% too low."}, "notes": ["The force constants are from frozen waves at 8 distinct wavevectors, on a superlattice that is at least 7 Å across.", "The LO–TO splitting is from Born charges and ε∞ found by perturbation theory in our DFT code with r²SCAN.", "The optical frequencies at Γ are without the shift of the longitudinal modes.", "The sums over the modes are given whether or not the crystal survives to each temperature, and leave out anharmonicity and thermal expansion.", "The sums also lack the part of the 4f electrons that are held in the core.", "An instability between the calculated wavevectors could be missed, as could a weak one to a uniform strain.", "The Debye temperature is that of a Debye spectrum with the same mean frequency, and can lie far from the usual one, which rests on the sound waves.", "The dispersion's lines are in the reciprocal axes of the conventional cell, and run from Γ up to the wave that doubles the primitive cell. A point with * is interpolated, which is least sure for the lowest branches, and can make a real mode imaginary. At ζ = 0 the longitudinal modes have their shift for that direction. On a superlattice under 10 Å across, a low mode with * can be off by half or more, as one was in our test of HfVGe.", "Wavevectors q are in the reciprocal axes of the conventional cell.", "The vibrations are calculated without spin–orbit coupling, which can shift them with such heavy atoms.", "Our tests of these vibrations against measurement had no crystal with a partly filled 4f shell in the core.", "The remaining notes are on the crystal's structure and ground state.", "Tm is calculated as trivalent, with its 4f electrons held in the core, so their moment and levels are left out. Its PAW file is pslibrary's, regenerated with an added f projector that was set by agreement with VASP.", "Tm's empty 4f level may really lie below the conduction band, and narrow the gap.", "The gap in r²SCAN is usually too narrow, unless a real 4f level lies inside it.", "With spin–orbit coupling a gap in r²SCAN is usually too narrow, so it needn't be nearer the real one than the gap without.", "The ground state's values with spin–orbit coupling are our DFT code's without it, plus the changes that VASP finds in r²SCAN, since our DFT code can't add it with our PAW files that hold 4f electrons in the core."], "caution": "Some of these results are doubtful; see the notes after them.", "structure": {"cell": {"a": 11.952, "b": 3.919, "c": 14.238}, "sites": [["Pb", "4c", 0.2268, 0.25, 0.1634], ["Tm", "4c", 0.0599, 0.25, 0.3903], ["Tm", "4c", 0.0838, 0.25, 0.8997], ["S", "4c", 0.0882, 0.25, 0.576], ["S", "4c", 0.2948, 0.25, 0.832], ["S", "4c", 0.3742, 0.25, 0.5274], ["S", "4c", 0.4806, 0.25, 0.2871]], "relaxed_in": "r²SCAN", "starting_structure": "a calculated one from the Materials Project"}, "values": {"has_imaginary_modes": null, "highest_frequency_cm-1": 344, "optical_frequencies_at_gamma_cm-1": [15, 16, 16, 17, 28, 31, 37, 38, 40, 40, 48, 49, 51, 54, 54, 58, 58, 60, 64, 69, 70, 75, 84, 92, 93, 94, 101, 109, 111, 116, 116, 130, 131, 135, 136, 139, 144, 162, 162, 169, 174, 183, 184, 186, 194, 198, 200, 203, 203, 206, 211, 219, 220, 220, 221, 224, 224, 225, 230, 230, 233, 235, 236, 237, 237, 244, 255, 256, 256, 260, 276, 276, 281, 286, 299, 301, 304, 333, 334, 339, 340], "highest_longitudinal_frequency_at_gamma_cm-1": 344, "frequencies_at_zone_boundary_cm-1": {"q = (0, 1/2, 0)": [5, 5, 28, 28, 33, 33, 35, 35, 63, 63, 66, 66, 68, 68, 72, 72, 74, 74, 75, 75, 81, 81, 90, 90, 91, 91, 94, 94, 128, 128, 130, 130, 132, 132, 138, 138, 141, 141, 146, 146, 152, 152, 155, 155, 206, 206, 206, 206, 212, 212, 212, 212, 219, 219, 229, 229, 232, 232, 234, 234, 239, 239, 244, 244, 246, 246, 247, 247, 263, 263, 267, 267, 267, 267, 272, 272, 287, 287, 295, 295, 310, 310, 311, 311], "q = (0, 1/2, 1/2)": [5, 5, 28, 28, 33, 33, 35, 35, 62, 62, 66, 66, 70, 70, 71, 71, 73, 73, 76, 76, 83, 83, 84, 84, 90, 90, 100, 100, 127, 127, 129, 129, 131, 131, 137, 137, 143, 143, 147, 147, 153, 153, 155, 155, 205, 205, 207, 207, 212, 212, 212, 212, 220, 220, 227, 227, 229, 229, 234, 234, 240, 240, 245, 245, 248, 248, 253, 253, 256, 256, 264, 264, 269, 269, 271, 271, 288, 288, 295, 295, 310, 310, 311, 311], "q = (0, 0, 1/2)": [13, 13, 17, 17, 20, 20, 33, 33, 34, 34, 41, 41, 48, 48, 48, 48, 50, 50, 57, 57, 64, 64, 70, 70, 71, 71, 92, 92, 96, 96, 116, 116, 121, 121, 127, 127, 136, 136, 143, 143, 167, 167, 175, 175, 185, 185, 197, 197, 202, 202, 206, 206, 208, 208, 221, 221, 223, 223, 223, 223, 226, 226, 231, 231, 235, 235, 238, 238, 256, 256, 258, 258, 275, 275, 283, 283, 300, 300, 302, 302, 336, 336, 342, 342], "q = (1/2, 0, 0)": [14, 14, 16, 16, 22, 22, 30, 30, 32, 32, 48, 48, 51, 51, 52, 52, 55, 55, 63, 63, 64, 64, 70, 70, 71, 71, 92, 92, 105, 105, 107, 107, 112, 112, 130, 130, 137, 137, 152, 152, 166, 166, 175, 175, 180, 180, 185, 185, 197, 197, 207, 207, 220, 220, 220, 220, 224, 224, 224, 224, 233, 233, 236, 236, 237, 237, 238, 238, 246, 246, 253, 253, 277, 277, 281, 281, 299, 299, 306, 306, 334, 334, 340, 340], "q = (1/2, 0, 1/2)": [14, 14, 16, 16, 31, 31, 33, 33, 40, 40, 43, 43, 48, 48, 55, 55, 59, 59, 61, 61, 65, 65, 69, 69, 73, 73, 74, 74, 102, 102, 105, 105, 125, 125, 128, 128, 137, 137, 149, 149, 174, 174, 178, 178, 178, 178, 180, 180, 200, 200, 206, 206, 221, 221, 221, 221, 223, 223, 223, 223, 232, 232, 235, 235, 235, 235, 238, 238, 251, 251, 252, 252, 277, 277, 282, 282, 301, 301, 302, 302, 337, 337, 339, 339], "q = (1/2, 1/2, 0)": [21, 21, 21, 21, 34, 34, 34, 34, 64, 64, 64, 64, 72, 72, 72, 72, 75, 75, 75, 75, 84, 84, 84, 84, 92, 92, 92, 92, 128, 128, 128, 128, 138, 138, 138, 138, 144, 144, 144, 144, 154, 154, 154, 154, 205, 205, 205, 205, 214, 214, 214, 214, 221, 221, 221, 221, 234, 234, 234, 234, 241, 241, 241, 241, 249, 249, 249, 249, 262, 262, 262, 262, 270, 270, 270, 270, 292, 292, 292, 292, 311, 311, 311, 311], "q = (1/2, 1/2, 1/2)": [21, 21, 21, 21, 34, 34, 34, 34, 66, 66, 66, 66, 70, 70, 70, 70, 75, 75, 75, 75, 82, 82, 82, 82, 95, 95, 95, 95, 127, 127, 127, 127, 137, 137, 137, 137, 145, 145, 145, 145, 154, 154, 154, 154, 206, 206, 206, 206, 214, 214, 214, 214, 221, 221, 221, 221, 232, 232, 232, 232, 243, 243, 243, 243, 250, 250, 250, 250, 261, 261, 261, 261, 268, 268, 268, 268, 293, 293, 293, 293, 311, 311, 311, 311]}, "dispersion_cm-1": {"(ζ, 0, 0)": {"ζ = 0": [0, 0, 0, 15, 16, 16, 17, 31, 34, 37, 40, 41, 48, 49, 51, 54, 54, 55, 58, 60, 64, 69, 70, 73, 75, 84, 92, 93, 95, 101, 109, 111, 116, 117, 130, 131, 136, 139, 144, 156, 162, 162, 169, 174, 183, 184, 186, 194, 198, 203, 203, 206, 211, 219, 220, 220, 221, 224, 224, 225, 230, 230, 233, 235, 236, 237, 237, 241, 244, 255, 256, 256, 274, 276, 281, 286, 299, 299, 304, 307, 334, 334, 339, 340], "ζ = 1/4*": [11, 12, 15, 15, 17, 20, 24, 30, 35, 35, 38, 45, 49, 50, 51, 53, 54, 58, 59, 61, 64, 69, 70, 73, 73, 78, 87, 94, 100, 103, 110, 112, 113, 114, 130, 130, 136, 138, 147, 155, 163, 165, 171, 174, 180, 184, 186, 191, 196, 198, 204, 210, 216, 219, 220, 221, 223, 224, 224, 225, 228, 232, 235, 236, 236, 237, 237, 242, 244, 252, 254, 255, 275, 277, 280, 284, 299, 299, 304, 307, 334, 334, 340, 340], "ζ = 1/2": [14, 14, 16, 16, 22, 22, 30, 30, 32, 32, 48, 48, 51, 51, 52, 52, 55, 55, 63, 63, 64, 64, 70, 70, 71, 71, 92, 92, 105, 105, 107, 107, 112, 112, 130, 130, 137, 137, 152, 152, 166, 166, 175, 175, 180, 180, 185, 185, 197, 197, 207, 207, 220, 220, 220, 220, 224, 224, 224, 224, 233, 233, 236, 236, 237, 237, 238, 238, 246, 246, 253, 253, 277, 277, 281, 281, 299, 299, 306, 306, 334, 334, 340, 340]}, "(0, ζ, 0)": {"ζ = 0": [0, 0, 0, 15, 16, 17, 28, 31, 37, 38, 39, 40, 41, 48, 49, 51, 54, 55, 58, 58, 60, 64, 69, 70, 75, 84, 92, 93, 94, 101, 109, 111, 116, 116, 130, 131, 135, 136, 139, 144, 162, 162, 174, 183, 184, 186, 194, 198, 200, 203, 203, 206, 208, 219, 220, 220, 221, 224, 224, 225, 230, 230, 233, 235, 236, 236, 237, 244, 255, 256, 256, 260, 276, 276, 281, 286, 299, 301, 301, 304, 333, 334, 339, 340], "ζ = 1/4*": [16, 24, 30, 34, 38, 40, 41, 46, 49, 52, 53, 54, 55, 60, 64, 65, 67, 73, 76, 77, 81, 81, 93, 95, 97, 99, 100, 104, 111, 112, 112, 113, 118, 123, 124, 125, 133, 133, 134, 137, 160, 166, 166, 176, 199, 200, 206, 208, 210, 211, 211, 214, 219, 220, 220, 220, 228, 228, 228, 230, 233, 234, 241, 242, 243, 245, 247, 251, 255, 260, 264, 265, 268, 269, 269, 271, 281, 291, 291, 295, 319, 321, 321, 322], "ζ = 1/2": [5, 5, 28, 28, 33, 33, 35, 35, 63, 63, 66, 66, 68, 68, 72, 72, 74, 74, 75, 75, 81, 81, 90, 90, 91, 91, 94, 94, 128, 128, 130, 130, 132, 132, 138, 138, 141, 141, 146, 146, 152, 152, 155, 155, 206, 206, 206, 206, 212, 212, 212, 212, 219, 219, 229, 229, 232, 232, 234, 234, 239, 239, 244, 244, 246, 246, 247, 247, 263, 263, 267, 267, 267, 267, 272, 272, 287, 287, 295, 295, 310, 310, 311, 311]}, "(0, 0, ζ)": {"ζ = 0": [0, 0, 0, 15, 16, 16, 17, 28, 31, 38, 38, 40, 41, 48, 49, 51, 54, 55, 58, 58, 60, 64, 69, 70, 81, 84, 93, 94, 96, 101, 109, 113, 116, 116, 130, 131, 135, 136, 139, 144, 162, 169, 174, 183, 184, 186, 194, 198, 200, 203, 203, 206, 211, 212, 219, 220, 220, 221, 224, 224, 225, 230, 230, 234, 235, 236, 237, 237, 255, 256, 256, 260, 274, 276, 281, 286, 299, 301, 301, 304, 333, 339, 340, 344], "ζ = 1/4*": [11, 11, 14, 16, 17, 22, 22, 30, 30, 39, 39, 39, 42, 47, 48, 48, 52, 54, 57, 62, 62, 65, 69, 70, 74, 76, 91, 96, 96, 98, 112, 116, 116, 120, 128, 130, 136, 136, 140, 144, 163, 171, 172, 180, 184, 186, 196, 198, 201, 203, 203, 206, 209, 211, 220, 220, 222, 222, 224, 224, 224, 230, 230, 232, 235, 236, 237, 238, 256, 256, 256, 260, 274, 275, 282, 285, 299, 301, 301, 303, 334, 338, 341, 343], "ζ = 1/2": [13, 13, 17, 17, 20, 20, 33, 33, 34, 34, 41, 41, 48, 48, 48, 48, 50, 50, 57, 57, 64, 64, 70, 70, 71, 71, 92, 92, 96, 96, 116, 116, 121, 121, 127, 127, 136, 136, 143, 143, 167, 167, 175, 175, 185, 185, 197, 197, 202, 202, 206, 206, 208, 208, 221, 221, 223, 223, 223, 223, 226, 226, 231, 231, 235, 235, 238, 238, 256, 256, 258, 258, 275, 275, 283, 283, 300, 300, 302, 302, 336, 336, 342, 342]}}, "density_of_states": {"bin_width_cm-1": 20, "percent_of_modes": [2, 7, 7, 10, 7, 5, 8, 3, 3, 2, 10, 11, 8, 6, 5, 3, 2, 0]}, "mean_frequency_cm-1": 164, "mean_frequency_by_element_cm-1": {"Pb": 47, "Tm": 104, "S": 223}, "debye_temperature_of_the_mean_frequency_K": 315, "widest_gap_cm-1": 0, "zero_point_energy_meV_per_atom": 30.5, "vibrational_free_energy_meV_per_atom": {"50 K": 29, "100 K": 24, "200 K": 1, "298 K": -32, "600 K": -177, "1000 K": -429}, "vibrational_entropy_J_per_K_mol_atoms": {"50 K": 6.4, "100 K": 14.8, "200 K": 28.0, "298 K": 37.0, "600 K": 53.9, "1000 K": 66.5}, "isochoric_heat_capacity_J_per_K_mol_atoms": {"50 K": 8.6, "100 K": 15.8, "200 K": 21.7, "298 K": 23.4, "600 K": 24.5, "1000 K": 24.8}, "isochoric_specific_heat_at_298_K_J_per_g_K": 0.243, "mean_on_site_force_constant_N_per_m": {"Pb": 39, "Tm": 136, "S": 101}, "rms_displacement_along_one_axis_at_298_K_Å": null, "rms_displacement_along_one_axis_at_0_K_Å": null, "rms_displacement_by_axis_at_298_K_Å": null}, "ground_state": {"method": "r²SCAN", "program": "our DFT code", "energy_above_hull_meV_per_atom": 0, "magnetic_order_without_4f_moments": "none"}, "notes_on_the_results": {"notes": ["The mode of 5 cm⁻¹ at q = (0, 1/2, 0) is within the calculation's noise of zero, and so might be imaginary.", "The zone's boundary is listed only where a wave doubles the cell. The softest mode there has 97% of its kinetic energy on Pb, and moves the atoms mostly along a. Pb moves furthest.", "The spectrum has no gap wider than 6 cm⁻¹.", "A mode at Γ or on the zone's boundary is too soft, beside the calculation's noise, to be sure of its frequency or that it's real, so the displacements are unsettled and may be far off, and the sums at 50 to 200 K are less sure than the rest.", "The remaining notes are on the crystal's structure and ground state.", "The ground state's band edges weren't searched for again with spin–orbit coupling, so its gap with that may be too wide."]}, "run_times": {"this_property": ["Our DFT code, r²SCAN single point (28 atoms, 32 k-points): 43 s on 4 vCPUs (AMD EPYC).", "Our DFT code, r²SCAN single point, 114 runs: from 16 s (28 atoms, 32 k-points) to 52 s (56 atoms, 16 k-points) on 16 vCPUs, summing to 69 min.", "Our DFT code, r²SCAN DFPT permittivity and Born charges with their ground state (28 atoms, 24 k-points, 160-point k-mesh for the field's response in a reduced basis): 13 min on 16 vCPUs (AMD EPYC).", "phonopy, phonon spectrum and thermal properties from given force constants (28 atoms): 4 s on 4 vCPUs (AMD EPYC).", "phonopy, phonon density of states from given force constants (28 atoms): 2 s on 4 vCPUs (Intel Xeon).", "phonopy, phonon dispersion from given force constants (28 atoms): 2 s on 4 vCPUs (AMD EPYC).", "Together these used 22 vCPU-hours."]}}